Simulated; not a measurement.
{"formula": "C6H12N2O7P2", "space_group": "P-1", "property": "band gap", "method": {"name": "HSE06, without phonons or spin–orbit coupling, but for the values that name the coupling", "program": "dft", "known_error": "In our tests on crystals of molecules or rare-gas atoms, HSE06's gap was 2 to 4.6 eV narrower than our G₀W₀'s and 3.8 narrower than one measured band gap, though 0.3 above one edge of absorption."}, "notes": ["HSE06's band edges were sought on its k-mesh, at points where the ground state's bands lie at or near their edges, and where its own levels pointed to a narrower gap. So a place that symmetry doesn't fix is usually taken from those bands, and is only rough.", "Coordinates of k are in the reciprocal axes of the conventional cell."], "structure": {"cell": {"a": 7.198, "b": 7.14, "c": 11.439, "alpha": 81.08, "beta": 85.94, "gamma": 64.3}, "sites": [["C", "2i", 0.03, 0.2312, 0.388], ["C", "2i", 0.0904, 0.27, 0.2723], ["C", "2i", 0.1434, 0.2302, 0.4815], ["C", "2i", 0.2626, 0.3103, 0.2504], ["C", "2i", 0.3193, 0.2644, 0.4592], ["C", "2i", 0.3787, 0.3048, 0.3435], ["H", "2i", 0.0363, 0.2681, 0.0928], ["H", "2i", 0.0221, 0.8936, 0.8069], ["H", "2i", 0.1045, 0.801, 0.5958], ["H", "2i", 0.0949, 0.2023, 0.5718], ["H", "2i", 0.1775, 0.6313, 0.8282], ["H", "2i", 0.1907, 0.4788, 0.085], ["H", "2i", 0.2418, 0.7749, 0.2928], ["H", "2i", 0.3105, 0.9336, 0.9916], ["H", "2i", 0.3733, 0.2253, 0.0883], ["H", "2i", 0.4104, 0.2601, 0.5319], ["H", "2i", 0.4338, 0.4127, 0.127], ["H", "2i", 0.5128, 0.3359, 0.3243], ["P", "2i", 0.1338, 0.1656, 0.8456], ["P", "2i", 0.4939, 0.2454, 0.8096], ["O", "2i", 0.0107, 0.8435, 0.239], ["O", "2i", 0.0507, 0.3194, 0.9334], ["O", "2i", 0.2565, 0.9369, 0.9098], ["O", "2i", 0.3018, 0.2204, 0.7628], ["O", "2i", 0.3851, 0.9455, 0.1039], ["O", "2i", 0.3841, 0.7533, 0.3098], ["O", "2i", 0.4172, 0.4518, 0.8571], ["N", "2i", 0.0231, 0.7456, 0.8227], ["N", "2i", 0.3203, 0.3585, 0.129]], "relaxed_in": "r²SCAN+rVV10", "starting_structure": "a measured one from the Crystallography Open Database"}, "values": {"band_gap_eV": 5.57, "gap_type": "indirect", "valence_top_at": "zone-boundary point k = (0.5, 0.5, 0.5)", "conduction_bottom_at": "zone-boundary point k = (0, 0.5, 0)", "least_direct_gap_eV": 5.65, "least_direct_gap_at": "near k = (0.31, 0.55, 0.36)", "band_gap_with_spin_orbit_eV": 5.57}, "ground_state": {"method": "r²SCAN+rVV10", "program": "dft", "energy_above_hull_meV_per_atom": 100, "band_gap_eV": 4.75, "magnetic_order": "none"}, "notes_on_the_results": {"notes": ["Spin–orbit coupling doesn't change the gap in r²SCAN on this structure, and so is taken not to change HSE06's."]}, "run_times": {"this_property": ["HSE06 single point with band energies (58 atoms, 12 k-points, bands at 7 k-points): 47 s on 16 vCPUs (Intel Xeon).", "r²SCAN single point, 2 runs (58 atoms): 13 s (90 k-points) and 14 s (18 k-points) on 16 vCPUs.", "r²SCAN single point with band energies, 3 runs (58 atoms, 18 k-points): from 22 s (bands at 30 k-points) to 36 s (bands at 87 k-points) on 16 vCPUs (Intel Xeon), summing to 84 s.", "r²SCAN+SOC single point with band energies (58 atoms, 18 k-points, with a search for the band edges over many further k-points): 39 s on 16 vCPUs (Intel Xeon).", "Together these used 53 vCPU-minutes.", "Of these, the runs added for a study of the band edges with spin–orbit coupling (methods run: r²SCAN, r²SCAN+SOC) used 40 vCPU-minutes.", "A calculation may also rest on runs that weren't added for it."]}}